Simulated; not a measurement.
{"formula": "Co3Se4", "space_group": "C2/m", "property": "electric field gradients and quadrupole couplings", "method": {"name": "r²SCAN", "program": "dft", "known_error": "In our tests on 74 crystals, none a known magnet or with a U, 83 quadrupole couplings lay typically 10% from the measured ones, but small ones can be far off, and in four salts with nearly degenerate d orbitals Fe's Mössbauer splittings were mostly 1.6 to 3 times too large."}, "notes": ["The gradients are for atoms at rest. Vzz is the tensor's principal value of largest size. A coupling is the size of eQVzz/h, for the isotope's tabulated quadrupole moment Q (Stone, IAEA, INDC(NDS)-0833, 2021). A site's number counts its element's sites in the structure's order.", "The gradients are those of the magnetic state, whose order, uneven filling of the orbitals or slight distortion can give a site a gradient or an asymmetry that the structure's symmetry forbids. Where it makes a site's atoms differ, the largest is given. An NQR line leaves out the hyperfine field of that order, which would split it.", "The remaining notes are on the crystal's structure and ground state.", "A real form can lie above another if it is made at high pressure or temperature. DFT can also misrank two forms, as r²SCAN puts rutile above anatase, and hcp Co above bcc.", "r²SCAN can give a metal moments that are too large, or that the real one lacks, and can choose the wrong order."], "caution": "Some of these results are doubtful; see the notes after them.", "structure": {"cell": {"a": 12.323, "b": 3.57, "c": 6.181, "beta": 119.66}, "sites": [["Co", "2a", 0, 0, 0], ["Co", "4i", 0.2544, 0, 0.2438], ["Se", "4i", 0.1337, 0, 0.8035], ["Se", "4i", 0.3633, 0, 0.6968]], "relaxed_in": "r²SCAN", "starting_structure": "a measured one from the Crystallography Open Database"}, "values": {"sites": {"Co1": {"Vzz_1e21_V_per_m2": 5.62, "asymmetry": 0.04, "Vzz_axis": "towards a neighbouring Co", "isotope": "59Co", "quadrupole_coupling_size_MHz": 57.1, "highest_NQR_line_MHz": 12.2}, "Co2": {"Vzz_1e21_V_per_m2": 1.98, "asymmetry": 0.51, "Vzz_axis": "at 58° to its shortest bond (to Se)", "isotope": "59Co", "quadrupole_coupling_size_MHz": 20.1, "highest_NQR_line_MHz": 4.19}, "Se1": {"Vzz_1e21_V_per_m2": 3.6, "asymmetry": 0.56}, "Se2": {"Vzz_1e21_V_per_m2": -4.13, "asymmetry": 0.56}}}, "ground_state": {"method": "r²SCAN", "program": "dft", "energy_above_hull_meV_per_atom": 36, "magnetic_order": "antiferromagnetic"}, "notes_on_the_results": {"notes": ["By Löwdin's projections, Co1's d orbitals hold 7.66 electrons, and dxy + dx²−y² − (dxz + dyz)/2 − dz² is +0.26, with z along the axis of Vzz; Co2's d orbitals hold 7.85 electrons, and dxy + dx²−y² − (dxz + dyz)/2 − dz² is +0.01, with z along the axis of Vzz. These counts move charge from anions to cations, so they compare only between sites with like neighbours, and to about 0.03 electron. A positive imbalance makes Vzz more positive, but uneven p orbitals, which aren't counted, often outweigh it.", "At Se1 and Se2, a coarser mesh of k-points may change the gradient by up to a quarter, or by 0.04 × 10²¹ V/m² where it is small.", "The remaining notes are on the crystal's structure and ground state.", "The crystal lies 36 meV per atom above another structure of this formula, one from the Materials Project in space group Fd-3m.", "The ground state's bands, in r²SCAN, touch or overlap only slightly, and that functional can close a real gap."]}, "run_times": {"this_property": ["r²SCAN single point with electric field gradients, 2 runs (14 atoms, spin-polarised): 2.2 min (384 k-points) and 4.0 min (840 k-points) on 16 vCPUs (AMD EPYC).", "r²SCAN single point (14 atoms, 384 k-points, spin-polarised): 2.5 min on 16 vCPUs (AMD EPYC).", "Together these used 2.3 vCPU-hours."]}}